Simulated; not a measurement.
{"formula": "K2MnSnBr6", "space_group": "R-3", "property": "refractive index and optical absorption", "method": {"name": "r²SCAN+U+rVV10 by independent particles, moved to HSE06's gap, without excitons, local fields, phonons or spin–orbit coupling", "program": "dft", "known_error": "We have no test on magnets, and in our tests on 54 other crystals with direct gaps over 1.2 eV, it missed the refractive index measured below the gap by 3% on average."}, "notes": ["In a magnet one shift for all transitions is crude, and those within an ion's own shell, which colour many such crystals, are missing.", "Spin–orbit coupling, which is left out, narrows the band gap by an estimated 0.06 eV, and may move the onsets by as much.", "The onsets share the error of HSE06's gap. We have no test on such magnets, and in our tests on 44 magnetic insulators of 3d metals HSE06 missed the measured gap by 0.7 eV on average.", "The remaining notes are on the crystal's structure and ground state.", "In our tests on five chlorides and bromides, the gap in r²SCAN with a U was up to 1.5 eV too narrow.", "r²SCAN+U+rVV10 can choose the wrong magnetic order, or give one to a crystal that really has none."], "caution": "Some of these results are doubtful; see the notes after them.", "values": {"refractive_index_at_long_wavelengths": 1.99, "electronic_permittivity": 3.98, "refractive_index_at_589_nm": 2.1, "refractive_index_at_589_nm_by_polarisation": {"across c": 2.11, "along c": 2.07}, "birefringence_at_long_wavelengths": 0.043, "birefringence_at_589_nm": 0.047, "abbe_number": 12, "onset_of_direct_absorption_at_1_per_μm_eV": 3.43, "onset_above_band_gap_eV": 0.18, "onset_of_direct_absorption_at_10_per_μm_eV": 3.7, "direct_absorption_at_589_nm_per_μm": 0, "efficiency_of_an_ideal_solar_cell_0.5_μm_thick_by_direct_absorption_percent": 1.5}, "structure": {"cell": {"a": 7.815, "c": 18.385}, "sites": [["K", "6c", 0, 0, 0.2307], ["Mn", "3a", 0, 0, 0], ["Sn", "3b", 0, 0, 0.5], ["Br", "18f", 0.0218, 0.4224, 0.7488]], "relaxed_in": "r²SCAN+U+rVV10 (U = 1.7 eV on Mn)", "starting_structure": "a calculated one from the Alexandria database"}, "ground_state": {"method": "r²SCAN+U+rVV10", "program": "dft", "energy_above_hull_meV_per_atom": 45, "magnetic_order": "antiferromagnetic"}, "notes_on_the_results": {"notes": ["Every transition is moved up by 0.45 eV, which makes the least direct gap 3.32 eV, as in HSE06. The band gap in HSE06 is 3.25 eV, and without phonons nothing is absorbed between the two.", "The transition across r²SCAN+U+rVV10's least direct gap is forbidden or nearly so: its Kane energy 2|p|²/m is under 0.01 eV. The first transition at that point whose mean Kane energy is 1 eV or more lies 0.42 eV higher.", "The polarisations' onsets lie close together: their spread, from where one reaches 1 per μm to where all do, is 0.04 eV.", "Up to 10 eV, the mean ε₂, smoothed by 0.1 eV, has peaks of 4.1 at 4.0 eV, 4.4 at 5.1 eV and 5.0 at 9.0 eV.", "The order of its spins splits polarisations that the given structure makes alike, so the spread of the onsets is unsure, and the birefringence may owe something to that order."]}, "run_times": {"this_property": ["HSE06 single point with band energies (20 atoms, 18 k-points, bands at 8 k-points, spin-polarised): 42 s on 32 vCPUs (AMD EPYC).", "PBEsol+U single point (20 atoms, 4 k-points, spin-polarised): 13 s on 4 vCPUs (Intel Xeon).", "HSE06 single point (20 atoms, 18 k-points, spin-polarised): 64 s on 32 vCPUs (AMD EPYC).", "r²SCAN+U+rVV10 single point with independent-particle optics (20 atoms, 64 k-points, 211 bands, k·p interpolation between the k-points, spin-polarised): 3.6 min on 16 vCPUs (Intel Xeon).", "r²SCAN+U+rVV10 single point with independent-particle optics (20 atoms, 64 k-points, 1 k-point for the optics, 56 empty bands, spin-polarised): 69 s on 16 vCPUs (Intel Xeon).", "Together these used 2.2 vCPU-hours."]}}